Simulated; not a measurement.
{"formula": "C18H20CuN6O10", "space_group": "P-1", "property": "band gap", "method": {"name": "HSE06, without phonons or spin–orbit coupling", "program": "dft", "known_error": "In our tests on nine magnetic oxides of copper, HSE06's gap was always wider than the measured one, by 1.4 eV on average."}, "notes": ["The least direct gap is taken within one spin.", "Excitations within a partly filled d shell can absorb light far below this gap.", "Coordinates of k are in the reciprocal axes of the conventional cell.", "The remaining notes are on the crystal's structure and ground state.", "r²SCAN binds monovalent Cu in oxides too weakly against divalent Cu and the metal, by about 0.1 eV for each Cu atom in our test against measurement. So it makes Cu₂O unstable against CuO and Cu, though the real one is stable.", "r²SCAN+rVV10 can choose the wrong magnetic order, or give one to a crystal that really has none."], "caution": "The crystal's structure or ground state is in some doubt; see the notes after the results.", "values": {"band_gap_eV": 3.59, "gap_type": "indirect", "valence_top_at": "zone-boundary point k = (0.5, 0.5, 0.5)", "conduction_bottom_at": "zone-boundary point k = (0, 0.5, 0)", "least_direct_gap_eV": 3.62, "least_direct_gap_at": "zone-boundary point k = (0.5, 0.5, 0.5)", "sizes_of_the_largest_moments_within_atomic_spheres_μB": {"Cu": 0.74}}, "structure": {"cell": {"a": 6.081, "b": 7.591, "c": 12.299, "alpha": 76.86, "beta": 88.1, "gamma": 70.33}, "sites": [["Cu", "1a", 0, 0, 0], ["C", "2i", 0.1168, 0.4762, 0.3758], ["C", "2i", 0.1523, 0.6884, 0.6436], ["C", "2i", 0.17, 0.1679, 0.5008], ["C", "2i", 0.2653, 0.2153, 0.9055], ["C", "2i", 0.3263, 0.8736, 0.2456], ["C", "2i", 0.37, 0.7146, 0.9033], ["C", "2i", 0.3749, 0.0235, 0.8763], ["C", "2i", 0.4367, 0.0206, 0.1918], ["C", "2i", 0.4361, 0.3277, 0.1625], ["O", "2i", 0.0926, 0.2271, 0.969], ["O", "2i", 0.1514, 0.8664, 0.2033], ["O", "2i", 0.2921, 0.4925, 0.4171], ["O", "2i", 0.3498, 0.3425, 0.8691], ["O", "2i", 0.4279, 0.7683, 0.3414], ["N", "2i", 0.044, 0.3285, 0.4115], ["N", "2i", 0.2805, 0.8897, 0.922], ["N", "2i", 0.3411, 0.1965, 0.2107], ["H", "2i", 0.0105, 0.5869, 0.3059], ["H", "2i", 0.091, 0.8134, 0.6809], ["H", "2i", 0.0468, 0.1366, 0.5625], ["H", "2i", 0.2296, 0.5603, 0.7096], ["H", "2i", 0.2839, 0.7045, 0.5832], ["H", "2i", 0.2531, 0.041, 0.4668], ["H", "2i", 0.2866, 0.6102, 0.9383], ["H", "2i", 0.3021, 0.2033, 0.54], ["H", "2i", 0.3592, 0.6564, 0.3718], ["H", "2i", 0.359, 0.4718, 0.1761]], "relaxed_in": "r²SCAN+rVV10", "starting_structure": "a measured one from the Crystallography Open Database"}, "ground_state": {"method": "r²SCAN+rVV10", "program": "dft", "energy_above_hull_meV_per_atom": 226, "band_gap_eV": 1.83, "magnetic_order": "ferromagnetic", "kind_of_order_is_decided_in_this_method": false}, "notes_on_the_results": {"notes": ["Both edges belong to the majority spin.", "The remaining notes are on the crystal's structure and ground state.", "Its volume ends 7% smaller than in the measured structure from which it began. The calculation leaves out thermal and zero-point expansion.", "The magnetic order is undecided, since the lowest states are too close to rank with confidence.", "The gap depends on the order: in r²SCAN+rVV10 and on the same k-points, another state, with opposed spins and no net moment, has a gap that is 0.05 eV wider."]}, "run_times": {"this_property": ["HSE06 single point with band energies (55 atoms, 18 k-points, bands at 6 k-points, spin-polarised): 71 s on 32 vCPUs (Intel Xeon)."]}}